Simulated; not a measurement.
{"formula": "Ag2SnTeSe2", "space_group": "Cmc2_1", "property": "doping limits", "method": {"name": "r²SCAN+rVV10 supercells of the charged native defects, at one k-point, corrected for their size, and set against HSE06's band edges", "program": "VASP 6.6.1, with our DFT code for the band edges and the permittivity, and pydefect 0.10.1 for the correction", "known_error": "Where two crystals' limits differed by 0.75 eV or more, the one with the lower value had reached the higher measured carrier density in 26 of 26 p-type pairs, mostly against three oxides, and 36 of 47 n-type ones, and in wide gaps the limits can be too hopeful by 0.7 eV or more."}, "notes": ["A limit is the Fermi level at which the first of these native defects costs nothing, and says nothing of whether a dopant dissolves or is shallow.", "The remaining notes are on the crystal's structure and ground state.", "The ground state's two gaps alone don't show whether spin–orbit coupling has inverted the bands.", "r²SCAN+rVV10 puts Cu's and Ag's filled d levels too high, so such a compound's gap is typically 0.6 to 1.1 eV too narrow, and can close."], "caution": "Some of these results are doubtful; see the notes after them.", "structure": {"cell": {"a": 12.781, "b": 7.557, "c": 7.246}, "sites": [["Ag", "8b", 0.1724, 0.1549, 0], ["Sn", "4a", 0, 0.3161, 0.4534], ["Te", "4a", 0, 0.3271, 0.8446], ["Se", "8b", 0.1682, 0.1672, 0.3611]], "relaxed_in": "r²SCAN+rVV10", "starting_structure": "a calculated one from the Alexandria database"}, "values": {"host_band_gap_eV": 0.75, "p_type_limit_above_valence_band_eV": -0.16, "n_type_limit_below_conduction_band_eV": -0.04, "growth_for_these_limits": "the best for each doping"}, "ground_state": {"method": "r²SCAN+rVV10", "program": "our DFT code", "energy_above_hull_meV_per_atom": 61, "magnetic_order": "none"}, "notes_on_the_results": {"notes": ["The limits are from vacancies of Ag, Sn, Te and Se; interstitial Ag, Sn, Te and Se; the antisites Se on Ag, Se on Sn, Te on Ag, Te on Sn, Ag on Se, Ag on Te, Sn on Ag, Ag on Sn, Sn on Se and Sn on Te. Net charges are in brackets, with any spin. With its electrons paired, each is taken at its usual charges, or, if it has none, at growing charges of both signs, up to one that is too great for it, and beyond 4 only as far as its ions' full charges lead. Unpaired electrons are tried where one of those states has a level for them. A listed state needn't be the defect's stable one anywhere in the gap, and at a high charge may include carriers that the host traps beside it. The supercell has 48 atoms, and its images lie 10.5 Å apart. There, at one mean-value k-point, away from Γ, VASP relaxed 63 defect structures with PBEsol, and then, with r²SCAN+rVV10, each defect's best at each charge that it held. A relaxation stops, often at its first step in the second functional, once it is predicted to gain under 4 meV more in the first or 8 meV in the second, and that gain is counted. One that runs out of steps may have up to 50 meV left. The size correction (after Kumagai and Oba) uses a static permittivity of 10.7 to 12.9 by axis, from our DFT code's perturbation theory with r²SCAN. That functional gives this crystal a direct gap of only 0.27 eV, so the permittivity is a rough one, from a coarse k-mesh that avoids the points of high symmetry.", "Aligned by the mean electrostatic potential, HSE06's valence-band top lies 0.31 eV below r²SCAN+rVV10's, and its conduction-band bottom 0.21 eV above r²SCAN+rVV10's, whose gap is 0.22 eV with the supercell's settings. These values leave out spin–orbit coupling, which narrows the ground state's gap by 0.09 eV. The chemical potentials are bounded by the crystal's competing phases, calculated in our DFT code with r²SCAN+rVV10 at 0 K. Any lower form of its own formula is ignored. These energies put the crystal 61 meV per atom above its competing phases of other formulas, so it is taken as level with them, which narrows the chemical potentials' range or fixes them. No growth is in equilibrium with so unstable a crystal. Its own atoms' chemical potentials are on average 0.06 eV higher than those that are used, and one element's may be many times that, which could shift a limit either way.", "p-type limit: −0.16 eV, counted from the valence-band top into the gap, and so inside the band. Only with the Fermi level there would interstitial Ag (+) cost nothing. By HSE06's edges that is too near the edge to tell whether p-type doping is hindered. This is with chemical potentials, counted from the elements at 0 K, of −0.12 eV for Ag, −1.07 eV for Sn, 0.00 eV for Te and −0.13 eV for Se, in equilibrium with elemental Te, solid Ag₂Te from the Materials Project, solid SnSe₂ from the Materials Project and solid Ag₂Se from the Materials Project.", "In that growth, with the Fermi level at the valence-band top, the formation energies, in the order in which the donors would pin it, are 0.16 eV for interstitial Ag (+), 1.03 eV for Sn on Ag (3+), 0.90 eV for Sn on Ag (2+, spin 1/2), 0.99 eV for interstitial Sn (2+), 0.59 eV for Te on Ag (+), 0.75 eV for Sn on Ag (+), 0.87 eV for Se on Ag (+), 1.09 eV for Ag on Se (+) and 2.04 eV for Ag on Te (+). Where a defect costs more at a greater charge, by these energies it never takes that charge with the Fermi level in the gap. Interstitial Ag (+) has 3 Se at 2.60 to 2.69 Å and 3 Ag at 2.74 Å.", "n-type limit: −0.04 eV, counted from the conduction-band bottom into the gap, and so inside the band. Only with the Fermi level there would the Ag vacancy (−) cost nothing. By HSE06's edges that is too near the edge to tell whether n-type doping is hindered. This is with chemical potentials, counted from the elements at 0 K, of −0.10 eV for Ag, −0.63 eV for Sn, −0.05 eV for Te and −0.35 eV for Se, in equilibrium with solid Ag₂Te from the Materials Project, solid SnSe₂ from the Materials Project, solid AgSnSe₂ from the Materials Project and solid AgSnTe₂ (structure by analogy).", "In that growth, with the Fermi level at the conduction-band bottom, the formation energies, in the order in which the acceptors would pin it, are 0.04 eV for the Ag vacancy (−), 1.14 eV for Ag on Sn (2−, spin 1/2), 1.75 eV for Ag on Sn (3−), 2.06 eV for Ag on Te (3−), 1.43 eV for the Te vacancy (2−), 2.17 eV for the Sn vacancy (3−, spin 1/2), 2.89 eV for the Sn vacancy (4−), 1.48 eV for Sn on Te (2−), 1.26 eV for Ag on Te (−), 1.45 eV for Ag on Sn (−, spin 1), 1.67 eV for the Te vacancy (−, spin 1/2), 1.79 eV for interstitial Se (−, spin 1/2), 1.89 eV for Ag on Se (−) and 2.00 eV for Sn on Te (−, spin 1/2). Where a defect costs more at a greater charge, by these energies it never takes that charge with the Fermi level in the gap. For the Se vacancy (2−), interstitial Se (2−), interstitial Te (2−), Ag on Se (3−) and Sn on Se (2−) there is only a rough estimate from PBEsol, by which each would pin the Fermi level later. Around the Ag vacancy (−), its 3 nearest Se (at first 2.63 Å away) move about 0.25 Å inwards, and its nearest Te (at first 2.80 Å away) moves about 0.35 Å inwards.", "The Se vacancy (2+), the Se vacancy (+), the Te vacancy (2+), the Te vacancy (+), interstitial Sn (4+), interstitial Sn (3+), Se on Ag (3+), Se on Ag (2+), Se on Sn (2+), Se on Sn (+), Te on Ag (3+), Te on Ag (2+), Te on Sn (2+), Te on Sn (+), Ag on Se (3+), Ag on Se (2+), Ag on Te (3+) and Ag on Te (2+) are left out, since each doesn't hold that charge here, and takes electrons from the valence band or from distant atoms. Interstitial Sn (+) and Ag on Te (2−) are left out, since each doesn't hold that charge here, and gives electrons to the conduction band or to distant atoms. Whether a defect holds a charge was tested only in PBEsol or r²SCAN, so a state that is left out might be held with the Fermi level between r²SCAN's band edge and HSE06's. Both limits lie beyond r²SCAN's own band edges, so such a state could pin the Fermi level sooner. A hole or an electron in a wide orbital that is made of a band's own states is taken to move with that band's edge from r²SCAN to HSE06. The formation energies above include that change, which is 0.63 eV for Ag on Te (+), 0.31 eV for the Te vacancy (−, spin 1/2), 0.31 eV for Ag on Sn (−, spin 1) and 0.31 eV for Sn on Te (−, spin 1/2)."]}, "run_times": {"this_property": ["Our DFT code, r²SCAN single point, 2 runs (12 atoms): 8 s (36 k-points) and 26 s (5×5×5 k-mesh) on 4 vCPUs.", "Our DFT code, r²SCAN single point with band energies, 3 runs (12 atoms, 72 k-points): from 17 s (bands at 4 k-points) to 1.8 min (bands at 76 k-points) on 4 vCPUs (Intel Xeon), summing to 2.4 min.", "Our DFT code, HSE06 single point with band energies, 2 runs (12 atoms, 60 k-points): 3.6 min (bands at 2 k-points) and 4.6 min (bands at 5 k-points) on 16 vCPUs (AMD EPYC).", "Our DFT code, HSE06 single point (12 atoms, 60 k-points): 3.1 min on 16 vCPUs (AMD EPYC).", "Our DFT code, r²SCAN single point with band energies (12 atoms, 64 k-points, bands at 4 k-points): 22 s on 4 vCPUs (AMD EPYC).", "Our DFT code, r²SCAN DFPT permittivity and Born charges with their ground state (12 atoms, 3×3×3 k-mesh): 4.0 min on 16 vCPUs (AMD EPYC).", "Our DFT code, r²SCAN DFPT Γ-point phonons with their ground state (12 atoms, 3×3×3 k-mesh): 17 min on 16 vCPUs (AMD EPYC).", "pydefect, finite-size charge corrections, 89 runs: 2 to 3 s each on 4 vCPUs (AMD EPYC), summing to 3.4 min.", "Its runs, timed or not, include those on the perfect crystal, and any on an element, but not those behind its hull of competing phases."]}}